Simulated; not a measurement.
{"formula": "C8H16Au2N8Pt", "space_group": "P-1", "property": "electric field gradients and quadrupole couplings", "method": {"name": "r²SCAN+rVV10", "program": "dft", "known_error": "These runs use's own PAW data, which differ from the ground state's."}, "notes": ["The gradients are for atoms at rest. Vzz is the tensor's principal value of largest size. A coupling is the size of eQVzz/h, for the isotope's tabulated quadrupole moment Q (Stone, IAEA, INDC(NDS)-0833, 2021). A site's number counts its element's sites in the structure's order.", "Spin–orbit coupling is left out, which can move the gradients at and beside Pt and Au. In our tests it moved some heavy elements' by next to nothing, and Bi's in Bi₂Se₃ by over half.", "Our tests had no ²H, and no ¹⁴N in a molecule. Where water or a CH₃, NH₃ or NH₄ group turns, a measured coupling is an average, and can be far smaller.", "The remaining notes are on the crystal's structure and ground state.", "With spin–orbit coupling a gap in r²SCAN+rVV10 is usually too narrow, so it needn't be nearer the real one than the gap without."], "caution": "Some of these results are doubtful; see the notes after them.", "values": {"sites": {"Pt": {"Vzz_1e21_V_per_m2": null}, "Au1": {"Vzz_1e21_V_per_m2": -83.1, "asymmetry": 0.3, "Vzz_axis": "towards a neighbouring C", "isotope": "197Au", "quadrupole_coupling_size_MHz": 1099, "highest_NQR_line_MHz": 557}, "Au2": {"Vzz_1e21_V_per_m2": -94.7, "asymmetry": 0.08, "Vzz_axis": "towards a neighbouring C", "isotope": "197Au", "quadrupole_coupling_size_MHz": 1252, "highest_NQR_line_MHz": 627}, "C1": {"Vzz_1e21_V_per_m2": 3.27, "asymmetry": 0.3}, "C2": {"Vzz_1e21_V_per_m2": 2.96, "asymmetry": 0.21}, "C3": {"Vzz_1e21_V_per_m2": -5.77, "asymmetry": 0.02}, "C4": {"Vzz_1e21_V_per_m2": -5.99, "asymmetry": 0.04}, "N1": {"Vzz_1e21_V_per_m2": -2.95, "asymmetry": 0.91, "isotope": "14N", "quadrupole_coupling_size_MHz": 1.46, "highest_NQR_line_MHz": 1.43}, "N2": {"Vzz_1e21_V_per_m2": 3.12, "asymmetry": 0.85, "isotope": "14N", "quadrupole_coupling_size_MHz": 1.54, "highest_NQR_line_MHz": 1.48}, "N3": {"Vzz_1e21_V_per_m2": -8.3, "asymmetry": 0.04, "isotope": "14N", "quadrupole_coupling_size_MHz": 4.1, "highest_NQR_line_MHz": 3.11}, "N4": {"Vzz_1e21_V_per_m2": -8.37, "asymmetry": 0.02, "isotope": "14N", "quadrupole_coupling_size_MHz": 4.14, "highest_NQR_line_MHz": 3.12}, "H1": {"Vzz_1e21_V_per_m2": 2.72, "asymmetry": 0.08, "isotope": "2H", "quadrupole_coupling_size_MHz": 0.188, "highest_NQR_line_MHz": 0.144}, "H2": {"Vzz_1e21_V_per_m2": 2.58, "asymmetry": 0.05, "isotope": "2H", "quadrupole_coupling_size_MHz": 0.179, "highest_NQR_line_MHz": 0.136}, "H3": {"Vzz_1e21_V_per_m2": 3.05, "asymmetry": 0.07, "isotope": "2H", "quadrupole_coupling_size_MHz": 0.211, "highest_NQR_line_MHz": 0.162}, "H4": {"Vzz_1e21_V_per_m2": 2.62, "asymmetry": 0.04, "isotope": "2H", "quadrupole_coupling_size_MHz": 0.181, "highest_NQR_line_MHz": 0.138}, "H5": {"Vzz_1e21_V_per_m2": 2.54, "asymmetry": 0.07, "isotope": "2H", "quadrupole_coupling_size_MHz": 0.176, "highest_NQR_line_MHz": 0.135}, "H6": {"Vzz_1e21_V_per_m2": 3.16, "asymmetry": 0.06, "isotope": "2H", "quadrupole_coupling_size_MHz": 0.218, "highest_NQR_line_MHz": 0.167}, "H7": {"Vzz_1e21_V_per_m2": 3.05, "asymmetry": 0.04, "isotope": "2H", "quadrupole_coupling_size_MHz": 0.211, "highest_NQR_line_MHz": 0.16}, "H8": {"Vzz_1e21_V_per_m2": 2.56, "asymmetry": 0.05, "isotope": "2H", "quadrupole_coupling_size_MHz": 0.177, "highest_NQR_line_MHz": 0.135}}}, "structure": {"cell": {"a": 6.246, "b": 6.871, "c": 8.928, "alpha": 87.69, "beta": 78.49, "gamma": 74.81}, "sites": [["Pt", "1a", 0, 0, 0], ["Au", "1d", 0.5, 0, 0], ["Au", "1h", 0.5, 0.5, 0.5], ["C", "2i", 0.0435, 0.8165, 0.2964], ["C", "2i", 0.1545, 0.9998, 0.6725], ["C", "2i", 0.3367, 0.3523, 0.3975], ["C", "2i", 0.403, 0.2781, 0.9279], ["N", "2i", 0.0674, 0.7497, 0.136], ["N", "2i", 0.1113, 0.8518, 0.7926], ["N", "2i", 0.2384, 0.2688, 0.336], ["N", "2i", 0.3369, 0.4402, 0.8836], ["H", "2i", -0.0136, 0.793, 0.768], ["H", "2i", 0.0208, 0.6956, 0.3756], ["H", "2i", 0.0463, 0.3322, 0.8683], ["H", "2i", 0.1738, 0.936, 0.559], ["H", "2i", 0.1998, 0.8553, 0.3045], ["H", "2i", 0.2238, 0.6558, 0.0983], ["H", "2i", 0.2494, 0.7328, 0.793], ["H", "2i", 0.3122, 0.0364, 0.6797]], "relaxed_in": "r²SCAN+rVV10", "starting_structure": "a measured one from the Crystallography Open Database"}, "ground_state": {"method": "r²SCAN+rVV10", "program": "dft", "energy_above_hull_meV_per_atom": 173, "magnetic_order": "none"}, "notes_on_the_results": {"notes": ["In 10²¹ V/m², Vzz comes out as +13.8 (asymmetry 0.52) at Pt. That isn't given as a value, since it's what is left of large parts that cancel, on which our codes have disagreed.", "By Löwdin's projections in the DFT code, Au1's d orbitals hold 9.50 electrons, and dxy + dx²−y² − (dxz + dyz)/2 − dz² is +0.38, with z along the axis of Vzz; Au2's d orbitals hold 9.52 electrons, and dxy + dx²−y² − (dxz + dyz)/2 − dz² is +0.37, with z along the axis of Vzz. These counts move charge from anions to cations, so they compare only between sites with like neighbours, and to about 0.03 electron. A positive imbalance makes Vzz more positive, but uneven p orbitals, which aren't counted, often outweigh it.", "The gradient at Au1 and Au2 is less sure than the known error says. Those of linear gold(I) were 11 to 38% too small, and those of square-planar gold(III) up to 1.9 mm/s off, most of all where the measured one is near zero.", "Where the asymmetry is near 1, Vzz's sign and axis say little.", "The remaining notes are on the crystal's structure and ground state.", "In our tests on crystals of molecules, so narrow a gap in r²SCAN+rVV10 was typically 25 to 40% narrower than HSE06's."]}, "run_times": {"this_property": ["r²SCAN+rVV10 single point with electric field gradients (35 atoms, 120 k-points): 1.9 min on 4 vCPUs (Intel Xeon).", "r²SCAN+rVV10 single point (35 atoms, 120 k-points): 29 s on 16 vCPUs (Intel Xeon).", "Together these used 15 vCPU-minutes."]}}